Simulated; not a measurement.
{"capacitor": "A film of wurtzite Ga₀.₆₇Sc₀.₃₃N (0001), 8 cation planes thick, at the polar bulk's lattice, between Ti-ended TiC(111) electrodes", "model": "It's a periodic stack at 0 K, which starts as one domain with abrupt, coherent interfaces, though the search may move their outermost anions. One slab of the electrode joins the film's top to the next image's bottom, which shorts the capacitor. The cell's area is 28.4 Å², each plane has 3 of the film's cations, and the electrodes are strained onto it. The alloy is one ordered arrangement, with the same composition in every layer, and its rarer cations in zigzag chains of neighbours across the film, so its gap can differ from a random alloy's. Unless a change is named, the film starts stoichiometric, in whole bilayers. Polarisation is counted from the flat, layered form's, so it points to the metal-polar face.", "method": "Plane-wave PAW DFT in VASP 6.6.1 at 520 eV, with 5 irreducible k-points, Gaussian smearing of 0.15 eV and no spin. For each face the learned potential PET-MAD proposed structures, from a basin-hopping search of the registry and the outermost atoms' places, at one orientation of the electrode. Where it found several low ones, they were ranked by three DFT steps each, in a film of 6 cation planes whose middle was held as in the bulk. The whole stack's atoms and its third cell vector were then relaxed in r²SCAN+rVV10, with PET-MAD proposing the steps. Every other method is a single point on that structure. A barrier is the distance from the Fermi level to the film's band edge, extrapolated to its outermost cations along the straight line of the electrostatic potential at its middle's atoms, whose slope is the field. In a polar (001) fluorite that line is fitted with a tail from each face, which falls to 31% a plane, so its field is the one that the middle would have without the faces' distortions. r²SCAN+rVV10's edges are those of a crystal that repeats the film's middle, on a Γ-centred mesh and without spin–orbit coupling. Each other method's edges are those, moved by its difference from r²SCAN+rVV10 in the bulk. r²SCAN+rVV10, PBEsol, LDA and RPBE, whose gaps are too small, are each self-consistent in the whole stack. The values with HSE06's edges keep r²SCAN+rVV10's potential and Fermi level in the stack. The polarisation is the Berry phase of the crystal that repeats the middle, and the displacement field adds the electrons' response to the film's field, by PBEsol's optical permittivity. A layer's offset is null where it lacks a fifth or more of the bulk's anions. A contact is a pair within 1.2 times the sum of its covalent radii, and isn't a bond where anions lie between two metals.", "known_errors": "These ideal interfaces miss our marks against measured ones, which are rough, oxidised and full of defects. Our 52 barriers with HSE06's edges are a mean of 0.6 eV (28%) off, counting three that we couldn't calculate as wholly wrong, and their changes between electrodes 0.47 eV (94%), with 71% of signs right. In GaN the Fermi level always came out too near the valence band, by up to 1.2 eV. In our own tests, HSE06 in the whole stack differed from its edges alone by a mean of 0.15 eV, and by up to 0.7 (25%). An electrode twice as thick moved two stacks' barriers by up to 0.07 eV (3%), and Quantum ESPRESSO matched VASP's PBEsol barriers to a mean of 0.01 eV (under 1%). The barriers' changes on switching also miss our mark. Eight are a mean of 0.7 eV (130%) from measured ones, which is worse than guessing no change. SrRuO₃'s screening length on BaTiO₃ is 2.1 and 3.4 times two measured ones. An electrode twice as thick moved two stacks' changes by 0.05 eV (14 and 10%). Faces of nearly the same energy can have very different barriers, and the search can miss a lower one. Between HfO₂, Hf₀.₅Zr₀.₅O₂ and ZrO₂ on one electrode, beyond the usual shift between those films, 30% of the barriers differed by over 0.25 eV (14% of their mean), and the worst by 2.5 eV, which can reverse the change on switching. So such a difference may come from the face that was found, and not from the film or electrode.", "doubts": ["The electrode is strained by up to 6.3%.", "Some of these results are doubtful; see the notes after them."], "the_film's_bulk": {"lattice": "stress-free", "atoms_in_its_cell": 12, "that_cell's_r²SCAN+rVV10_edges_A": [5.725, 5.725, 5.174], "angles_deg": [90.0, 90.0, 120.0], "gaps_eV": {"r²SCAN+rVV10": 3.49, "PBEsol": 3.05, "LDA": 3.09, "RPBE": 3.19, "HSE06": 4.32}, "the_polar_phase's_r²SCAN+rVV10_polarisation_across_the_film_uC_per_cm2": 114.9, "its_PBEsol_optical_permittivity": 6.32}, "the_electrodes": {"crystal": "rock-salt TiC", "face": "Ti-ended TiC(111)", "r²SCAN+rVV10_bulk_a_b_c_A": [4.319, 4.319, 4.319], "principal_strains_to_fit_the_film_percent": [-6.3, -6.3], "atomic_planes": 7, "atoms_in_its_first_plane": {"Ti": 4}}, "on_switching": {"about": "The downward state is the upward one inverted. Each polarity has its own lowest interfaces, so these include any change in their bonding or registry, which a real electrode may not follow. The effective screening length is ε₀ times the barrier's change over the displacement field's, and is negative where that bonding outweighs the imperfect screening.", "either_electrode": {"electron_barrier_with_the_polarisation_pointing_away_less_towards_it_eV": {"the_methods_agree_in_sign": "yes", "PBEsol_on_a_finer_k-mesh": 0.41}}}, "polarised_upwards": {"outcome": "It stays polar, with 99% of the bulk's polarisation across its middle.", "between_the_outermost_cation_planes_A": 17.82, "barriers_at_the_bottom_and_top_eV": {"HSE06's edges on r²SCAN+rVV10's line-up": {"for_electrons": [1.54, 1.0], "for_holes": [2.74, 3.28]}, "r²SCAN+rVV10": {"for_electrons": [1.21, 0.67], "for_holes": [2.23, 2.77]}, "PBEsol": {"for_electrons": [0.97, 0.53], "for_holes": [2.03, 2.48]}, "LDA": {"for_electrons": [1.02, 0.6], "for_holes": [2.04, 2.46]}, "RPBE": {"for_electrons": [1.07, 0.6], "for_holes": [2.07, 2.54]}, "PBEsol_on_a_finer_k-mesh": {"for_electrons": [0.98, 0.56], "for_holes": [2.03, 2.44]}}, "r²SCAN+rVV10_in_the_middle": {"upward_polarisation_of_its_structure_at_no_field_uC_per_cm2": 114.3, "upward_displacement_field_uC_per_cm2": 112.6, "strain_across_the_film_percent": 0.4}, "r²SCAN+rVV10_cation_planes_from_the_bottom": {"height_A": [0.0, 2.56, 5.11, 7.69, 10.3, 12.92, 15.49, 17.82], "cations'_offset_above_their_layer's_anions_A": [1.15, 0.58, 0.56, 0.57, 0.6, 0.59, 0.56, -1.32], "that_offset_in_the_bulk_A": [0.58, 0.58, 0.58, 0.58, 0.58, 0.58, 0.58, 0.58], "states_at_the_Fermi_level_per_eV_and_cation": [0.13, 0.038, 0.004, 0.0013, 0.00092, 0.0056, 0.022, 0.081], "cations'_mean_Bader_charge_e": [1.08, 1.66, 1.7, 1.7, 1.7, 1.68, 1.25, 0.67]}, "r²SCAN+rVV10_interfaces": {"bottom": {"outermost_cations_to_the_electrode's_first_plane_A": 2.47, "that_plane's_buckling_A": 0.08, "outermost_non-metals'_heights_beyond_those_cations_A": {"N": [1.11, 1.13, 1.22]}, "contacts_from_the_film_to_the_electrode": [{"pair": "N–Ti", "per_nm2": 31.7, "shortest_and_mean_A": [2.03, 2.11]}, {"pair": "Ga–Ti", "per_nm2": 14.1, "shortest_and_mean_A": [2.53, 2.82]}, {"pair": "Sc–Ti", "per_nm2": 10.6, "shortest_and_mean_A": [2.97, 3.01]}], "this_face_has_reacted": "The electrode took 3 of the film's N in each cell, against 3 of its cations in a plane.", "Bader_charge_of_the_electrode's_nearer_half_e_per_nm2": 10.42, "outermost_non-metals'_mean_Bader_charges_e": {"N": -1.67}, "search": "PET-MAD relaxed 192 structures, and DFT tried 2. In J/m² over the chosen one they had 0.00, 0.08 in r²SCAN+rVV10, roughly, and 0.00, 0.14 on PET-MAD."}, "top": {"outermost_cations_to_the_electrode's_first_plane_A": 2.56, "that_plane's_buckling_A": 0.05, "outermost_non-metals'_heights_beyond_those_cations_A": {"N": [1.29, 1.3, 1.38]}, "contacts_from_the_film_to_the_electrode": [{"pair": "N–Ti", "per_nm2": 31.7, "shortest_and_mean_A": [1.98, 2.05]}, {"pair": "Ga–Ti", "per_nm2": 17.6, "shortest_and_mean_A": [2.76, 3.05]}, {"pair": "Sc–Ti", "per_nm2": 10.6, "shortest_and_mean_A": [3.0, 3.03]}], "the_film_is_reconstructed_here": "Its last bilayer has flipped over, with N outside its cations, and its outermost cations lie up to 1.2 Å from the bulk's sites.", "this_face_has_reacted": "The electrode took 3 of the film's N in each cell, against 3 of its cations in a plane.", "Bader_charge_of_the_electrode's_nearer_half_e_per_nm2": 10.87, "outermost_non-metals'_mean_Bader_charges_e": {"N": -1.62}, "search": "PET-MAD relaxed 192 structures, and DFT tried 3. In J/m² over the chosen one they had 0.00, 0.43, 0.71 in r²SCAN+rVV10, roughly, and 0.00, 0.14, 0.41 on PET-MAD."}}, "r²SCAN+rVV10_structure": {"formula": "N24Sc8Ga16Ti16C12", "cell_A": [[5.725, 0.0, 0.0], [-2.862, 4.958, 0.0], [-0.779, -1.56, 30.461]], "atoms_x_y_z_A": "Ti -1.53 3.98 -5.00; Ti 1.33 3.98 -5.00; Ti -0.10 1.50 -5.00; Ti 2.76 1.50 -4.99; C -0.10 4.82 -3.68; C 1.34 2.32 -3.68; C 4.18 2.32 -3.68; C 2.76 4.81 -3.64; Ti -0.11 3.15 -2.52; Ti 1.32 0.67 -2.48; Ti 4.22 0.67 -2.44; Ti 2.76 3.17 -2.44; N -1.53 3.92 -1.22; N -0.10 1.54 -1.13; N 1.34 4.01 -1.11; Ga 2.63 1.30 -0.08; Ga -0.09 3.28 0.01; Sc 2.88 4.83 0.07; N 3.06 1.86 1.80; N 0.15 3.20 1.89; N -0.01 0.03 2.25; Sc 2.08 0.07 2.50; Ga -0.90 1.73 2.59; Ga 1.98 3.27 2.59; N 1.87 3.18 4.51; N -0.99 1.82 4.52; N 2.08 0.03 4.65; Sc 0.00 0.02 4.97; Ga 0.06 3.30 5.18; Ga 2.92 1.71 5.19; N 5.66 0.03 7.11; N 0.11 3.23 7.12; N 2.97 1.80 7.12; Sc 1.96 0.03 7.62; Ga -0.91 1.69 7.73; Ga 1.96 3.34 7.73; N -0.96 1.75 9.68; N 1.90 3.28 9.70; N 2.00 0.03 9.73; Ga 0.03 3.33 10.27; Ga 2.90 1.70 10.27; Sc 0.02 0.04 10.37; N 2.95 1.74 12.21; N 0.08 3.27 12.22; N 0.01 0.04 12.56; Ga 1.91 3.25 12.84; Ga -0.96 1.78 12.89; Sc 2.08 0.03 13.03; N 1.77 3.17 14.74; N 4.61 1.83 14.83; Sc 5.57 0.01 15.14; N -0.90 4.94 15.20; Ga 0.04 3.19 15.64; Ga 2.82 1.78 15.68; Ga 1.60 2.83 17.81; Ga 4.85 0.52 17.83; Sc -0.86 4.81 17.84; N 0.59 0.79 19.11; N 3.40 0.74 19.13; N -0.90 3.29 19.21; Ti -0.89 1.63 20.35; Ti -2.29 4.08 20.38; Ti 0.52 4.07 20.40; Ti 1.98 1.55 20.40; C 3.40 2.42 21.60; C -0.89 4.90 21.60; C 1.98 4.90 21.61; C 0.55 2.41 21.61; Ti 1.98 3.25 22.91; Ti 0.54 0.77 22.93; Ti 3.41 0.77 22.93; Ti -0.88 3.24 22.94; C 0.55 4.07 24.19; C -2.31 4.07 24.19; C -0.88 1.59 24.19; C 1.98 1.60 24.20"}}, "notes_on_the_results": {"doubts": ["In this stack, the bottom face reacted in the search and isn't abrupt, as the electrode took 3 of the film's N in each cell, against 3 of its cations in a plane.", "In this stack, the top face reacted in the search and isn't abrupt, as the electrode took 3 of the film's N in each cell, against 3 of its cations in a plane.", "In this stack, the potential in the film's middle strays 0.06 eV (rms) from a straight line, so its field and barriers are rough."]}, "run_times": ["r²SCAN+rVV10 relaxation of the film's bulk crystal in VASP (12 atoms): 2,626 s on 32 vCPUs (AMD EPYC).", "r²SCAN+rVV10, PBEsol, LDA, RPBE, TASK band edges of the film's bulk crystal in VASP (12 atoms): 239 s on 32 vCPUs (AMD EPYC).", "HSE06 band edges of the film's bulk crystal in VASP (12 atoms): 3,749 s on 32 vCPUs (AMD EPYC).", "r²SCAN+rVV10 Berry phases and PBEsol optical permittivity of the film's bulk crystal in VASP (12 atoms): 886 s on 32 vCPUs (AMD EPYC).", "r²SCAN+rVV10 relaxation of an electrode's bulk crystal in VASP (8 atoms): 642 s on 16 vCPUs (AMD EPYC).", "search for an interface's structure with the learned potential PET-MAD, 2 runs (52 atoms): 235 to 300 s each on 32 vCPUs (AMD EPYC).", "first relaxation of a capacitor with the learned potential PET-MAD, 5 runs (64 to 76 atoms): 11 to 22 s each on 8 vCPUs (AMD EPYC).", "r²SCAN+rVV10 relaxation of a capacitor in VASP, with steps from PET-MAD, 6 runs (64 to 76 atoms): 1,150 to 3,438 s each on 32 vCPUs (AMD EPYC, Intel Xeon).", "r²SCAN+rVV10 single point of a capacitor in VASP, with Bader charges by critic2 (76 atoms): 741 s on 32 vCPUs (AMD EPYC).", "PBEsol, LDA, RPBE single points of a capacitor in VASP (76 atoms): 552 s on 32 vCPUs (Intel Xeon).", "PBEsol single point of a capacitor in VASP (76 atoms): 556 s on 32 vCPUs (AMD EPYC).", "r²SCAN+rVV10 single point of a capacitor with spin in VASP (76 atoms): 1,415 s on 32 vCPUs (AMD EPYC).", "r²SCAN+rVV10 band edges and Berry phase of a crystal that repeats the film's middle in VASP (12 atoms): 89 s on 32 vCPUs (Intel Xeon)."]}